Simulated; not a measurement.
{"formula": "ScZrAl2", "space_group": "Cmmm", "property": "orbital make-up of the electronic states", "method": {"name": "r²SCAN, with Löwdin's projections of the states", "program": "our DFT code", "known_error": "In our tests on 61 crystals, our DFT code and VASP agreed within 0.05 eV on a centre and 1 point on a share nine times in ten, but another choice of orbitals often changes a share by 10 to 60% of itself, and typically moves a centre by 0.1 eV, or by 0.3 for an early metal's d and 0.7 for a metal's p."}, "notes": ["Our DFT code projects the states on free atoms' orbitals, made orthogonal by Löwdin's method, and our own script averages over energy, so counts and shares are approximate.", "A shell's centre is the mean energy of the middle 80% of its filled states, over all its element's atoms, and its marks are the means around their 10% and 90% points. Its count includes its share of the bonds, so a formally empty shell has one too.", "Energies are from the Fermi level, and states are counted down to −17 eV. A shell may have gaps between its marks, so its centre is a mean and needn't be a level. Weight in a distant band can pull a mark far out, and the centre too.", "Densities of states are of both spins, and are converged to about 5%, except beside narrow peaks and in dips. Those at the Fermi level are averaged over about 0.1 eV, so beside a steep edge they take in its tail.", "The rest of the states lies in shells that aren't named, such as most elements' outer s, or in no orbital, as between the atoms. Most metals' empty p shells aren't projected on, so their neighbours' counts and shares take in part of that weight.", "The d shell of Sc is wide enough to take in part of the neighbours' states, so its weight in the filled states and at the Fermi level can be too high."], "caution": "The crystal's structure or ground state is in some doubt; see the notes after the results.", "structure": {"cell": {"a": 6.099, "b": 8.356, "c": 3.025}, "sites": [["Sc", "2a", 0, 0, 0], ["Zr", "2b", 0.5, 0, 0], ["Al", "4f", 0.25, 0.25, 0.5]], "relaxed_in": "r²SCAN", "starting_structure": "a calculated one from the Alexandria database"}, "values": {"filled_shells": {"Sc 3d": {"electrons_per_atom": 1.9, "centre_eV": -1.62, "lower_mark_eV": -4.5, "upper_mark_eV": -0.2}, "Zr 4d": {"electrons_per_atom": 3.2, "centre_eV": -1.76, "lower_mark_eV": -4.6, "upper_mark_eV": -0.3}, "Al 3p": {"electrons_per_atom": 2.3, "centre_eV": -2.59, "lower_mark_eV": -5.9, "upper_mark_eV": -0.8}}, "states_at_the_fermi_level_per_eV_per_atom": 0.62, "mean_states_per_eV_per_atom_in_ranges_from_the_fermi_level": {"−1.5 to 0 eV": 0.67, "−0.3 to 0 eV": 0.7, "0 to 0.3 eV": 0.61, "0 to 1.5 eV": 0.64}, "shares_at_the_fermi_level_percent": {"Zr 4d": 38, "Sc 3d": 34, "Al 3p": 21, "the rest": 7}, "states_at_the_fermi_level_per_eV_per_atom_of_its_element": {"Sc 3d": 0.84, "Zr 4d": 0.93, "Al 3p": 0.27}}, "ground_state": {"method": "r²SCAN", "program": "our DFT code", "energy_above_hull_meV_per_atom": 44, "magnetic_order": "antiferromagnetic"}, "notes_on_the_results": {"notes": ["Within 1.5 eV of the Fermi level the density of states, per eV and atom and averaged over about 0.1 eV, is highest (1.00) at −1.40 eV. It stays above half of that from −2.78 to −0.83 eV, which reaches beyond those 1.5 eV. Within 1.5 eV of the Fermi level it is lowest (0.50) at −0.80 eV.", "The remaining notes are on the crystal's structure and ground state.", "DFT often gives a metal weak moments that the real one lacks, so this one's may not be real."]}, "run_times": {"this_property": ["Our DFT code, r²SCAN single point with density of states (8 atoms, 360 k-points, 1,936-point k-mesh for the density of states, spin-polarised): 59 s on 16 vCPUs (Intel Xeon)."]}}